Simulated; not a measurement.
{"formula": "CsH2PO4", "space_group": "P2_1/m", "property": "the elastic constants, and the bulk, shear and Young's moduli", "method": {"name": "small strains, starting from the crystal as relaxed in optB86b-vdW", "program": "VASP 6.6.1", "run_in": "optB86b-vdW", "as_run": ["VASP strained the relaxed crystal, in optB86b-vdW."], "by_quantity": ["bulk modulus: optB86b-vdW, Hill's mean"], "in_general": "The cell is strained slightly along each independent direction, its atoms are relaxed, and the elastic constants are read from the stresses, in the ground state's own method and magnetic order. The moduli are Hill's means for a dense polycrystal at 0 K. They say how a perfect crystal gives at first, and nothing of when it yields or breaks. Our DFT code, VASP or ABINIT gives the forces and stresses, and our own scripts fit the constants to them. Outside our DFT code they also relax the atoms, and they correct VASP's stress for its cutoff.", "caveats": ["In the real crystal, the H of each of the shortest hydrogen bonds lies in one of two places at random. Here it lies midway between them."]}, "notes": ["VASP strained the relaxed crystal, in optB86b-vdW."], "caution": "Some of these results are doubtful; see the notes after them.", "structure": {"cell": {"a": 4.921, "b": 6.239, "c": 7.819, "beta": 108.28}, "sites": [["Cs", "2e", 0.4762, 0.25, 0.7363], ["H", "2a", 0, 0, 0], ["H", "2e", 0.675, 0.25, 0.3569], ["P", "2e", 0.0264, 0.25, 0.2363], ["O", "2e", 0.3485, 0.25, 0.3215], ["O", "2e", 0.8927, 0.25, 0.3972], ["O", "4f", 0.0893, 0.5452, 0.8773]], "relaxed_in": "optB86b-vdW", "starting_structure": "a calculated one from the Materials Project"}, "values": {"bulk_modulus_in_GPa": 26, "shear_modulus_in_GPa": 12, "Young's_modulus_in_GPa": 30}, "notes_on_the_results": {"notes": ["Elastic constants in GPa (atoms relaxed under strains of about 1%, x along a and y in the plane of a and b): C₁₁ = 86.5, C₁₂ = 14.6, C₁₃ = 10.8, C₂₂ = 37.8, C₂₃ = 15.3, C₃₃ = 40.9, C₄₄ = 10.3, C₅₅ = 6.3, C₆₆ = 10.2, C₁₅ = 4.8, C₂₅ = 0.0, C₃₅ = 4.7, C₄₆ = −2.7.", "A polycrystal, by Hill's mean: bulk modulus 25.5 GPa, shear modulus 11.6 GPa, Young's modulus 30.3 GPa, Poisson's ratio 0.30. The crystal is so anisotropic that the mean is only a rough guide, since Reuss's and Voigt's bounds put the shear modulus between 9.6 and 13.7 GPa."]}, "run_times": {"this_calculation": ["The learned potential PET-OMat, finite-difference Hessian to precondition DFT's relaxation, 9 runs (16 atoms): 9 to 10 s each on 4 vCPUs, summing to 86 s.", "VASP, optB86b-vdW relaxation in a fixed cell for the elastic constants, 9 runs (16 atoms, 72 k-points): from 2.2 min to 5.4 min (both of those: 4 steps) on 32 vCPUs, summing to 34 min.", "Together these used 18 vCPU-hours."]}}